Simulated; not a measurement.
{"formula": "HfVO4", "space_group": "C2/m", "property": "a calculation that gave no result", "of": {"calculation": "magnetocrystalline anisotropy", "settings": {"functional": "r2SCAN", "self-consistent": false}}, "method": {"name": "magnetocrystalline anisotropy, for the crystal as relaxed in r²SCAN+U (U = 1 eV on V)", "program": "dft"}, "notes": ["The remaining notes are on the crystal's structure and ground state.", "r²SCAN+U can choose the wrong magnetic order, or give one to a crystal that really has none.", "A U can give moments to a compound with one d electron that really has none, as it does the metal SrVO₃, and VO₂, whose ions really pair."], "caution": "The crystal's structure or ground state is in some doubt; see the notes after the results.", "structure": {"cell": {"a": 12.718, "b": 3.86, "c": 6.651, "beta": 107.38}, "sites": [["Hf", "4i", 0.1049, 0, 0.2097], ["V", "4i", 0.1952, 0, 0.7932], ["O", "4i", 0.0605, 0, 0.8788], ["O", "4i", 0.1287, 0, 0.5346], ["O", "4i", 0.265, 0, 0.1407], ["O", "4i", 0.3465, 0, 0.7681]], "relaxed_in": "r²SCAN+U (U = 1 eV on V)", "starting_structure": "a calculated one from the Alexandria database"}, "ground_state": {"method": "r²SCAN+U", "program": "dft", "energy_above_hull_meV_per_atom": 45, "magnetic_order": "ferromagnetic", "kind_of_order_is_decided_in_this_method": false}, "notes_on_the_results": {"notes": ["The anisotropy is not settled, since second variation couldn't be solved, and self-consistent runs alone aren't made for an order of so low a symmetry. The finest k-mesh has 108 points, with a smearing of 0.05 eV.", "The remaining notes are on the crystal's structure and ground state.", "The magnetic order is undecided, since the lowest states are too close to rank with confidence.", "The gap depends on the order: in r²SCAN+U and on the same k-points, another state, with opposed spins and no net moment, has a gap that is 0.09 eV wider."]}, "run_times": {"this_calculation": ["r²SCAN single point with force-theorem magnetic anisotropy, stopped by an error (12 atoms, 72 k-points, spin-polarised): 15 s on 16 vCPUs (AMD EPYC).", "r²SCAN single point, 2 runs (12 atoms, spin-polarised): 25 s (72 k-points) and 35 s (108 k-points) on 4 vCPUs (AMD EPYC).", "pymatgen, Ewald sums of magnetic dipoles: 1 s on 4 vCPUs (AMD EPYC).", "Together these used 8.1 vCPU-minutes."]}}